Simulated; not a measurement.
{"material": "C2/m CuAl(10-1) on P-42₁c Pd₄Se(100)", "family": "joints between two conductors", "design": {"substrate": "Pd4Se", "film": "CuAl", "fit": 1}, "method": "One abrupt interface between two stoichiometric slabs in vacuum, at 0 K, with the film strained to the substrate. Indices are on the axes of each space group's standard setting. Each crystal was relaxed beforehand in r²SCAN+rVV10 in VASP. The learned potential PET-MAD ranked its faces and endings, and with D3 chose the arrangement, and but for magnetic metals and some other magnets set the film's thinning and inner displacements and each slab's far face, which DFT holds as they are. r²SCAN+rVV10 in our DFT code (PAW, 480 eV, dipole correction) relaxed up to 6 Å on each side of the interface, and the same atoms of each slab alone, for up to three pairs of endings. The values are those of the pair with the highest work of separation less the cost of its two cuts, which is the potential's less what the bare slabs gain in DFT.", "check_against_measurements": {"summary": "The works were compared with published values for 30 pairs. The 6 pairs of solid elements, whose values rest on estimated surface energies, were 0.27 J/m² off (root mean square), but the 24 of a metal on a carbide, nitride or boride, mostly measured as liquid drops and then raised by 28% (the median by which the solid metals' calculated surface energies exceed their liquids' measured surface tensions), were 1.3 J/m² too high on average, and their differences hardly beat predicting none (1.15 against 1.26 J/m²). The work functions of 41 faces, nearly all of elements, were 0.31 eV off, and 0.11 eV too low on average. Works between other compounds, and the distance, are unchecked. About a fifth of the library was added after this comparison: most of its magnets, ordered alloys and semimetals, every crystal of over 24 atoms, and those with Pr, Nd or a noble gas.", "properties": {"work of separation": {"bar": "missed, with an error in a change of 1.18 J/m², against a bar of 0.45 and 1.44 for predicting no change", "least_change_taken_as_resolved": "1.45 J/m²"}, "contact potential": {"bar": "missed, with an error in a change of 0.41 eV, against a bar of 0.30 and 0.82 for predicting no change", "least_change_taken_as_resolved": "0.45 eV"}}}, "warnings": ["Nothing tests how far the two crystals would react in time, or whether this interface could be grown. Other faces, endings or oxygen contents can give very different values."], "caution": "Some of these results are doubtful; see the notes after them.", "substrate": {"formula": "Pd4Se", "space_group": "P-42_1c", "lattice_lengths_A": [5.255, 5.255, 5.677], "face": "(100)", "cells_in_the_ending": 1, "outer_planes_before_relaxing": "Pd, Pd₂ at 0.6 Å, Pd at 1.3 Å, Se at 2.0 Å", "on_the_relaxed_bare_face": "each element's outermost atom lies at a depth of 0.0 Å for Pd and 1.6 Å for Se", "bare_work_function_eV": 4.87}, "film": {"formula": "CuAl", "space_group": "C2/m", "lattice_lengths_A": [11.932, 4.062, 6.834], "face": "(10-1)", "cells_in_the_ending": 1, "outer_planes_before_relaxing": "Al, CuAl at 0.9 Å, Al at 1.3 Å, Cu₃Al at 2.1 Å", "on_the_relaxed_bare_face": "each element's outermost atom lies at a depth of 0.0 Å for Al and 0.8 Å for Cu", "note": "The lattice lengths are the unstrained crystal's, and the bare levels the strained film's.", "bare_work_function_eV": 4.33}, "fit": "3 cells of CuAl(10-1) on 4 of Pd₄Se(100), with [111] along [010], in 119.3 Å² and 220 atoms; the film is strained by +2.9% and −2.9% in the plane and +0.3% along its normal", "values": {"work_of_separation_J_per_m2": 4.29, "shortest_distance_across_A": 2.33, "contact_potential_eV": -0.54}, "standard_errors": {"work_of_separation_J_per_m2": 0.09, "contact_potential_eV": 0.1}, "definitions": {"work_of_separation_J_per_m2": "The energy to part the interface into two relaxed slabs, with the film still strained.", "shortest_distance_across_A": "The shortest distance between an atom of the substrate and one of the film.", "contact_potential_eV": "The film's work function less the substrate's, on the bare faces that join.", "standard_errors": "Rough allowances for tied endings, a field in a slab, charge in r²SCAN's bands or a semimetal's gap on the k-mesh. They aren't statistical, and leave out the method's own error."}, "search": ["the learned potential PET-MAD, with D3's dispersion, relaxed 120 placings of 6 pairs of endings, and has a work of separation of 4.46 J/m² for this one", "Pd₄Se ends, before relaxing and in one cell of its face, in Pd, Pd₂ at 0.6 Å, Pd at 1.3 Å, Se at 2.0 Å", "CuAl ends, before relaxing and in one cell of its face, in Al, CuAl at 0.9 Å, Al at 1.3 Å, Cu₃Al at 2.1 Å"], "other_endings": ["in the same DFT with CuAl ending in CuAl, Al at 0.5 Å, Cu₃Al at 1.3 Å, Al at 2.1 Å, which ranks 0.15 J/m² behind: contact potential −0.33 eV and work of separation 4.11 J/m², with a bare work function of 4.54 eV for CuAl and Al–Pd nearest across (its joined cell's furthest atom, of Al, moved 2.20 Å; less sure, for a rearranged joined cell and the start of a reaction or of mixing)", "in the same DFT with CuAl ending in Cu, Al at 0.3 Å, Cu₃Al at 1.1 Å, Al at 1.9 Å, which ranks 0.64 J/m² behind: contact potential −0.49 eV and work of separation 3.65 J/m², with a bare work function of 4.37 eV for CuAl and Al–Pd nearest across (its joined cell's furthest atom, of Pd, moved 1.25 Å; less sure, for a rearranged joined cell)", "another pair of endings ties with the first, in this ranking or in the potential's alone, so its values could have come first"], "bonding": "shortest distance across 2.33 Å (Al–Pd, the film's atom first); contacts within 1.17 times their covalent radii and 0.7 Å of both atoms' shortest: Al–Pd 37.7 per nm² at 2.33–2.92 Å, Cu–Pd 19.3 per nm² at 2.49–3.13 Å", "structure": {"cell_A": [[-10.51, 0.0, 0.0], [-5.255, -11.354, 0.0], [0.0, 0.0, 40.32]], "symbols": "Se Pd Pd Pd Pd Se Pd Pd Pd Pd Se Pd Pd Pd Pd Se Pd Pd Pd Pd Se Pd Pd Pd Pd Se Pd Pd Pd Pd Se Pd Pd Pd Pd Se Pd Pd Pd Pd Se Pd Pd Pd Pd Se Pd Pd Pd Pd Se Pd Pd Pd Pd Se Pd Pd Pd Pd Se Pd Pd Pd Pd Se Pd Pd Pd Pd Se Pd Pd Pd Pd Se Pd Pd Pd Pd Se Pd Pd Pd Pd Se Pd Pd Pd Pd Se Pd Pd Pd Pd Se Pd Pd Pd Pd Cu Al Cu Cu Al Cu Al Cu Al Al Cu Al Cu Cu Al Cu Al Cu Al Al Cu Al Cu Cu Al Cu Al Cu Al Al Cu Al Cu Cu Al Cu Al Cu Al Al Cu Al Cu Cu Al Cu Al Cu Al Al Cu Al Cu Cu Al Cu Al Cu Al Al Cu Al Cu Cu Al Cu Al Cu Al Al Cu Al Cu Cu Al Cu Al Cu Al Al Cu Al Cu Cu Al Cu Al Cu Al Al Cu Al Cu Cu Al Cu Al Cu Al Al Cu Al Cu Cu Al Cu Al Cu Al Al Cu Al Cu Cu Al Cu Al Cu Al Al", "substrate_atoms": 100, "positions_from_the_learned_potential_A": [[-7.85, -2.83, 7.07], [-6.61, -0.9, 7.92], [-5.97, -3.71, 8.34], [-8.55, -4.69, 8.53], [-9.17, -1.9, 8.9], [-10.47, -5.64, 9.69], [-6.72, -1.93, 10.44], [-7.17, -4.79, 10.98], [-9.82, -3.69, 11.12], [-9.3, -0.89, 11.65], [-7.88, -2.84, 12.36], [-6.47, -0.88, 13.03], [-5.93, -3.72, 13.57], [-8.56, -4.8, 13.76], [-9.17, -1.98, 14.31], [-10.41, -5.59, 15.05], [-6.84, -1.97, 15.65], [-7.38, -4.84, 16.32], [-10.11, -4.01, 17.02], [-9.35, -0.58, 17.24], [-8.17, -2.67, 17.53], [-11.12, -10.61, 18.68], [-6.17, -3.47, 18.79], [-9.08, -3.75, 19.7], [-8.04, -1.19, 19.81], [-2.59, -2.83, 7.07], [-1.35, -0.9, 7.92], [-11.22, -3.71, 8.34], [-3.3, -4.69, 8.53], [-3.91, -1.9, 8.9], [-5.21, -5.64, 9.69], [-1.47, -1.93, 10.44], [-12.43, -4.79, 10.98], [-4.57, -3.69, 11.12], [-4.05, -0.89, 11.65], [-2.63, -2.84, 12.36], [-1.22, -0.88, 13.03], [-11.18, -3.72, 13.57], [-3.3, -4.8, 13.76], [-3.73, -1.95, 14.4], [-5.39, -5.7, 14.97], [-1.16, -1.97, 15.78], [-12.53, -4.75, 16.03], [-4.76, -3.81, 16.3], [-4.71, -1.27, 17.3], [-2.76, -2.86, 17.37], [-1.1, -1.22, 18.57], [-11.76, -3.79, 19.53], [-3.74, -4.85, 18.73], [-3.55, -2.3, 19.72], [-7.85, -8.51, 7.07], [-6.61, -6.58, 7.92], [-5.97, -9.39, 8.34], [-8.55, -10.37, 8.53], [-9.17, -7.57, 8.9], [-10.47, -11.31, 9.69], [-6.72, -7.61, 10.44], [-7.17, -10.47, 10.98], [-9.82, -9.36, 11.12], [-9.3, -6.56, 11.65], [-7.88, -8.52, 12.36], [-6.47, -6.56, 13.03], [-5.93, -9.4, 13.57], [-8.56, -10.47, 13.76], [-9.11, -7.6, 14.32], [-5.25, -0.09, 15.0], [-6.7, -7.65, 15.71], [-7.15, -10.52, 16.16], [-9.8, -9.52, 16.35], [-8.96, -6.22, 18.24], [-8.04, -8.42, 17.58], [-6.15, -6.56, 18.38], [-5.9, -9.38, 18.58], [-8.39, -10.83, 18.58], [-8.55, -7.43, 20.73], [-13.1, -8.51, 7.07], [-11.86, -6.58, 7.92], [-11.22, -9.39, 8.34], [-13.81, -10.37, 8.53], [-3.91, -7.57, 8.9], [-15.72, -11.31, 9.69], [-11.98, -7.61, 10.44], [-12.43, -10.47, 10.98], [-4.57, -9.36, 11.12], [-4.05, -6.56, 11.65], [-13.14, -8.52, 12.36], [-11.73, -6.56, 13.03], [-11.18, -9.4, 13.57], [-13.81, -10.47, 13.76], [-3.81, -7.58, 14.22], [-15.71, -11.34, 15.0], [-11.73, -7.59, 15.57], [-12.44, -10.48, 16.23], [-4.45, -9.33, 16.26], [-3.97, -6.63, 16.76], [-12.88, -8.28, 17.5], [-11.79, -6.14, 18.17], [-11.39, -8.12, 19.95], [-13.67, -9.95, 19.0], [-3.81, -7.34, 19.67], [-9.46, -4.63, 33.25], [-11.73, -3.64, 32.79], [-11.46, -6.04, 32.49], [-3.19, -5.06, 32.22], [-9.28, -6.99, 32.58], [-7.18, -7.86, 31.95], [-5.21, -6.45, 31.61], [-7.52, -5.45, 31.4], [-9.76, -4.52, 30.91], [-12.28, -5.66, 30.24], [-5.87, -8.42, 29.95], [-8.34, -7.36, 29.8], [-6.23, -6.0, 29.12], [-8.44, -5.03, 28.9], [-4.07, -6.93, 29.0], [-10.7, -4.05, 28.72], [-8.64, -2.67, 28.13], [-11.01, -1.65, 27.84], [-4.59, -4.42, 27.63], [-7.08, -5.63, 26.84], [-9.41, -4.61, 26.64], [-11.79, -3.59, 26.35], [-9.73, -2.22, 25.71], [-3.2, -5.02, 25.51], [-7.58, -3.12, 25.56], [-5.44, -4.04, 25.39], [-5.13, -6.46, 24.7], [-7.54, -5.41, 24.49], [-9.88, -4.41, 24.23], [-10.72, -1.8, 23.47], [-5.84, -8.38, 23.15], [-8.19, -7.4, 23.12], [-6.27, -5.93, 22.32], [-8.53, -5.06, 22.19], [-4.12, -6.86, 22.09], [-10.73, -4.1, 22.04], [-8.64, -2.61, 21.82], [-10.86, -1.82, 21.04], [-4.8, -4.32, 20.8], [-7.28, -5.3, 20.04], [-11.21, -8.42, 33.25], [-13.48, -7.43, 32.79], [-13.21, -9.83, 32.49], [-4.94, -8.84, 32.22], [-11.03, -10.77, 32.58], [-3.68, -0.29, 31.95], [-6.96, -10.24, 31.61], [-9.27, -9.23, 31.4], [-11.52, -8.3, 30.91], [-14.03, -9.44, 30.24], [-2.36, -0.85, 29.95], [-10.09, -11.14, 29.8], [-7.98, -9.78, 29.12], [-10.19, -8.82, 28.9], [-5.82, -10.71, 29.0], [-12.45, -7.83, 28.72], [-10.39, -6.46, 28.13], [-12.76, -5.44, 27.84], [-6.34, -8.2, 27.63], [-8.84, -9.41, 26.84], [-11.17, -8.39, 26.64], [-13.54, -7.37, 26.35], [-11.49, -5.99, 25.69], [-4.96, -8.81, 25.55], [-9.35, -6.92, 25.54], [-7.19, -7.85, 25.4], [-6.81, -10.25, 24.56], [-9.27, -9.22, 24.48], [-11.66, -8.2, 24.3], [-12.31, -5.62, 23.39], [-2.45, -0.81, 23.18], [-10.0, -11.1, 22.89], [-7.87, -9.74, 22.23], [-10.27, -8.68, 22.32], [-15.5, -11.16, 19.91], [-12.55, -7.9, 22.15], [-10.4, -5.83, 20.26], [-12.83, -5.61, 20.97], [-6.14, -8.0, 20.59], [-9.51, -9.69, 20.28], [-7.7, -0.85, 33.25], [-15.23, -11.21, 32.79], [-9.71, -2.26, 32.49], [-1.44, -1.27, 32.22], [-7.52, -3.2, 32.58], [-5.43, -4.08, 31.95], [-3.45, -2.67, 31.61], [-5.77, -1.66, 31.4], [-8.01, -0.73, 30.91], [-10.53, -1.87, 30.24], [-4.11, -4.64, 29.95], [-6.58, -3.57, 29.8], [-4.47, -2.21, 29.12], [-6.69, -1.25, 28.9], [-2.32, -3.14, 29.0], [-8.95, -0.27, 28.72], [-12.14, -10.24, 28.13], [-14.51, -9.22, 27.84], [-2.83, -0.64, 27.63], [-5.33, -1.84, 26.84], [-7.66, -0.82, 26.64], [-15.29, -11.16, 26.35], [-13.22, -9.79, 25.76], [-1.46, -1.22, 25.53], [-11.1, -10.7, 25.49], [-3.69, -0.25, 25.39], [-3.34, -2.67, 24.64], [-5.73, -1.61, 24.46], [-8.16, -0.68, 24.26], [-14.09, -9.43, 23.55], [-4.13, -4.59, 23.18], [-6.49, -3.57, 23.02], [-4.49, -2.17, 22.27], [-6.73, -1.14, 22.25], [-2.37, -3.14, 21.84], [-9.12, -0.2, 22.13], [-12.25, -10.29, 21.1], [-14.64, -9.27, 21.29], [-2.41, -0.4, 20.76], [-5.61, -1.24, 20.0]], "relaxed_positions_A": [[-7.85, -2.83, 7.07], [-6.61, -0.9, 7.92], [-5.97, -3.71, 8.34], [-8.55, -4.69, 8.53], [-9.17, -1.9, 8.9], [-10.47, -5.64, 9.69], [-6.72, -1.93, 10.44], [-7.17, -4.79, 10.98], [-9.82, -3.69, 11.12], [-9.3, -0.89, 11.65], [-7.88, -2.84, 12.36], [-6.47, -0.88, 13.03], [-5.93, -3.72, 13.57], [-8.56, -4.8, 13.76], [-9.18, -2.0, 14.32], [-10.42, -5.61, 15.03], [-6.82, -1.93, 15.65], [-7.37, -4.8, 16.28], [-10.03, -3.97, 16.94], [-9.31, -0.62, 17.21], [-8.11, -2.67, 17.56], [-11.14, -10.58, 18.64], [-6.13, -3.47, 18.85], [-9.05, -3.77, 19.68], [-8.0, -1.21, 19.8], [-2.59, -2.83, 7.07], [-1.35, -0.9, 7.92], [-11.22, -3.71, 8.34], [-3.3, -4.69, 8.53], [-3.91, -1.9, 8.9], [-5.21, -5.64, 9.69], [-1.47, -1.93, 10.44], [-12.43, -4.79, 10.98], [-4.57, -3.69, 11.12], [-4.05, -0.89, 11.65], [-2.63, -2.84, 12.36], [-1.22, -0.88, 13.03], [-11.18, -3.72, 13.57], [-3.3, -4.8, 13.76], [-3.77, -1.95, 14.37], [-5.33, -5.69, 14.95], [-1.22, -1.94, 15.76], [-12.52, -4.71, 16.03], [-4.76, -3.8, 16.31], [-4.69, -1.25, 17.31], [-2.79, -2.84, 17.37], [-1.1, -1.24, 18.53], [-11.74, -3.79, 19.53], [-3.68, -4.85, 18.71], [-3.54, -2.29, 19.73], [-7.85, -8.51, 7.07], [-6.61, -6.58, 7.92], [-5.97, -9.39, 8.34], [-8.55, -10.37, 8.53], [-9.17, -7.57, 8.9], [-10.47, -11.31, 9.69], [-6.72, -7.61, 10.44], [-7.17, -10.47, 10.98], [-9.82, -9.36, 11.12], [-9.3, -6.56, 11.65], [-7.88, -8.52, 12.36], [-6.47, -6.56, 13.03], [-5.93, -9.4, 13.57], [-8.56, -10.47, 13.76], [-9.11, -7.62, 14.31], [-5.25, -0.08, 14.98], [-6.7, -7.6, 15.69], [-7.13, -10.46, 16.16], [-9.79, -9.52, 16.34], [-8.93, -6.21, 18.24], [-8.01, -8.41, 17.53], [-6.14, -6.48, 18.33], [-5.92, -9.34, 18.66], [-8.38, -10.8, 18.61], [-8.6, -7.46, 20.76], [-13.1, -8.51, 7.07], [-11.86, -6.58, 7.92], [-11.22, -9.39, 8.34], [-13.81, -10.37, 8.53], [-3.91, -7.57, 8.9], [-15.72, -11.31, 9.69], [-11.98, -7.61, 10.44], [-12.43, -10.47, 10.98], [-4.57, -9.36, 11.12], [-4.05, -6.56, 11.65], [-13.14, -8.52, 12.36], [-11.73, -6.56, 13.03], [-11.18, -9.4, 13.57], [-13.81, -10.47, 13.76], [-3.84, -7.61, 14.22], [-15.7, -11.34, 15.0], [-11.74, -7.58, 15.59], [-12.44, -10.43, 16.19], [-4.47, -9.34, 16.31], [-3.94, -6.65, 16.75], [-12.87, -8.28, 17.53], [-11.72, -6.14, 18.12], [-11.44, -8.1, 19.95], [-13.69, -9.94, 19.03], [-3.86, -7.33, 19.68], [-9.46, -4.64, 33.29], [-11.73, -3.65, 32.84], [-11.46, -6.05, 32.54], [-3.19, -5.06, 32.27], [-9.28, -6.99, 32.62], [-7.19, -7.87, 32.0], [-5.21, -6.46, 31.66], [-7.52, -5.45, 31.44], [-9.77, -4.52, 30.96], [-12.28, -5.66, 30.29], [-5.87, -8.43, 29.99], [-8.34, -7.36, 29.84], [-6.23, -6.0, 29.17], [-8.44, -5.04, 28.95], [-4.08, -6.93, 29.04], [-10.7, -4.06, 28.77], [-8.64, -2.68, 28.18], [-11.01, -1.66, 27.88], [-4.59, -4.43, 27.68], [-7.09, -5.63, 26.89], [-9.42, -4.61, 26.69], [-11.79, -3.59, 26.4], [-9.75, -2.22, 25.71], [-3.21, -5.02, 25.55], [-7.58, -3.11, 25.6], [-5.44, -4.05, 25.43], [-5.15, -6.45, 24.73], [-7.55, -5.41, 24.52], [-9.9, -4.41, 24.26], [-10.7, -1.74, 23.45], [-5.88, -8.39, 23.19], [-8.23, -7.4, 23.14], [-6.28, -5.93, 22.36], [-8.53, -5.06, 22.22], [-4.13, -6.87, 22.12], [-10.73, -4.11, 22.04], [-8.61, -2.64, 21.8], [-10.83, -1.84, 21.0], [-4.76, -4.39, 20.8], [-7.28, -5.33, 20.07], [-11.21, -8.42, 33.29], [-13.48, -7.43, 32.84], [-13.22, -9.83, 32.54], [-4.94, -8.85, 32.27], [-11.03, -10.78, 32.62], [-3.68, -0.3, 32.0], [-6.96, -10.24, 31.66], [-9.28, -9.24, 31.44], [-11.52, -8.31, 30.96], [-14.03, -9.45, 30.29], [-2.37, -0.86, 29.99], [-10.09, -11.15, 29.84], [-7.98, -9.79, 29.17], [-10.2, -8.82, 28.95], [-5.83, -10.72, 29.04], [-12.45, -7.84, 28.77], [-10.39, -6.46, 28.18], [-12.77, -5.44, 27.88], [-6.34, -8.21, 27.68], [-8.84, -9.42, 26.89], [-11.17, -8.4, 26.69], [-13.54, -7.38, 26.4], [-11.5, -5.99, 25.71], [-4.98, -8.81, 25.59], [-9.36, -6.92, 25.6], [-7.2, -7.86, 25.44], [-6.85, -10.24, 24.58], [-9.31, -9.23, 24.51], [-11.68, -8.2, 24.33], [-12.32, -5.62, 23.39], [-2.47, -0.8, 23.22], [-10.01, -11.12, 22.89], [-7.9, -9.73, 22.26], [-10.32, -8.71, 22.34], [-15.49, -11.2, 19.87], [-12.59, -7.93, 22.15], [-10.41, -5.83, 20.25], [-12.81, -5.63, 20.95], [-6.18, -7.92, 20.62], [-9.57, -9.7, 20.29], [-7.71, -0.86, 33.29], [-15.23, -11.22, 32.84], [-9.71, -2.26, 32.54], [-1.44, -1.28, 32.27], [-7.53, -3.21, 32.62], [-5.43, -4.08, 32.0], [-3.46, -2.67, 31.66], [-5.77, -1.67, 31.44], [-8.02, -0.74, 30.96], [-10.53, -1.88, 30.29], [-4.12, -4.64, 29.99], [-6.59, -3.58, 29.84], [-4.48, -2.22, 29.17], [-6.69, -1.25, 28.95], [-2.32, -3.15, 29.04], [-8.95, -0.27, 28.77], [-12.14, -10.25, 28.18], [-14.52, -9.23, 27.88], [-2.84, -0.64, 27.68], [-5.33, -1.85, 26.89], [-7.66, -0.83, 26.69], [-15.29, -11.16, 26.4], [-13.23, -9.79, 25.78], [-1.46, -1.22, 25.55], [-11.11, -10.71, 25.54], [-3.69, -0.26, 25.43], [-3.35, -2.67, 24.65], [-5.72, -1.62, 24.48], [-8.15, -0.67, 24.28], [-14.13, -9.45, 23.56], [-4.12, -4.59, 23.22], [-6.48, -3.58, 23.04], [-4.5, -2.19, 22.28], [-6.73, -1.15, 22.26], [-2.36, -3.14, 21.82], [-9.07, -0.21, 22.1], [-12.26, -10.3, 21.1], [-14.74, -9.28, 21.29], [-2.4, -0.39, 20.78], [-5.57, -1.17, 20.02]], "largest_force_eV_per_A": 0.019}, "notes_on_the_results": {"warnings": ["The joined cell has rearranged, moving an atom of Pd in Pd₄Se by 1.8 Å and an atom of Al in CuAl by 2.5 Å, and another search could end elsewhere.", "The crystals have begun to react or mix, and the values include that. These atoms have lost at least half of their shortest bonds to their own crystal, and are bonded to the other: 1 Al of CuAl (from Cu to Pd)."]}, "run_times": ["structure search with the learned potential PET-MAD and D3 (220 atoms): 960 s on 16 vCPUs (Intel Xeon).", "r²SCAN+rVV10 relaxation of a slab in our DFT code, 7 runs (100 to 220 atoms): 133 to 1,458 s each on 16 vCPUs (AMD EPYC, Intel Xeon).", "r²SCAN+rVV10 single point of a slab in our DFT code, 3 runs (220 atoms): 382 to 575 s each on 60 vCPUs (AMD EPYC).", "r²SCAN+rVV10 single point of a slab in our DFT code, 4 runs (100 to 120 atoms): 171 to 366 s each on 16 vCPUs (AMD EPYC, Intel Xeon)."]}